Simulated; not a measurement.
{"film": "amorphous InGaZnO₄ of low density (4.75 g/cm³)", "defect": "one added H", "method": "Plane-wave PAW DFT in VASP 6.6.1, with the potentials In_d, Ga_d_GW, Zn, O and H, at 450 eV, in a periodic amorphous cell of about 72 metal atoms, made self-consistent at the one k-point (¼, ¼, ¼). Each run begins with a rough one in PBEsol, which in a charged cell gives a BRMIX warning, as it starts from neutral atoms. Every run is a single point at a structure that r²SCAN relaxed in our DFT code, in a cell that a learned potential had quenched. A defect's structure is a minimum from a search about one site. It needn't be the lowest there, nor its charge the stable one. The cell has one defect for about 100 O, and a uniform background cancels any charge. Its O are matched to the perfect film's by the least movement, which also names any vacant site, and a distance from the defect is from the nearest of that site and its H. r²SCAN and LAK are meta-GGAs, and HSE06 is a screened hybrid. A shift is a core electron's binding energy, as XPS sees it, less its element's mean in the perfect cell. An initial-state shift has no hole, and is that of the depth of r²SCAN's 1s level, for the metals too. A shift with the hole comes from the cost in total energy of taking an electron from one atom's O 1s, In 3d, Ga 2p or Zn 2p shell and out of the cell, while the valence electrons relax, without spin, and the atoms and the other core electrons are held. That cost less the 1s level's depth is set against its mean over eight O, or two atoms of that metal, drawn at random from the perfect cell, and the difference is added to the initial-state shift. A defect's cell is aligned with the perfect one on the levels of the half of the atoms that lie furthest from the defect. The atoms described are any hydroxyl's O, the nearest metal to any H on metal and, where electrons are trapped, the nearby metal or pair of metals whose spheres gain most s electrons in r²SCAN. Beside an H, those must also match the metals that hold the electrons in our DFT code. If that leaves no O or no metal, the most changed one is added, which is that within 4 Å whose 1s level the defect moves most, up or down. In, Ga and Zn count as bonded to O within 2.65, 2.35 and 2.5 Å, and to H within 2.45, 2.2 and 2.25, and H to O within 1.3.", "film's_making": "The film is modelled by 8 cubic, periodic and stoichiometric cells of 168 atoms, with no surface and no hydrogen of their own. A learned potential cooled each from a melt, at 10 K/ps from 1,900 to 700 K, in a swollen box that it then released, which left it less dense, with wider voids. r²SCAN relaxed the cells to zero pressure, though a cube keeps a shear stress of about 1 GPa, and aged them: it put a vacancy (neutral, and +2) or a proton at each O, or a hydride beside each metal atom, relaxed, undid that and relaxed again, and kept any form that was over 0.04 eV lower with no O–O or metal–metal bond. A wider search can still find lower ones. A sputtered or ALD film isn't made so, and its structure may differ.", "known_errors": "An initial-state shift can have the wrong sign beside a defect: in our first 450 or so defects, r²SCAN's hole added 0.4 to 1.0 eV at a hydroxyl, and took 0.3 to 1.0 eV from a metal with trapped electrons, 0.2 ± 0.1 from a hydride's metal and 0.1 ± 0.2 from an O beside a vacancy. Beside a charged defect that was alone, with no free carriers, the shifts would be roughly 0.2 eV higher for each positive charge and lower for each negative one, which can be 100% of them, and that isn't added. The few drawn atoms leave the zero of the shifts with a hole unsure by about 0.04 eV, or 8% of a shift of 0.5 eV. In five defects' cells, a cutoff of 600 eV or four k-points moved r²SCAN's shifts by at most 0.01 eV, or 2% of their mean size. Between gases, such shifts were within about 5% of those of PySCF with all electrons, though each metal had only two or three gases. No larger cell was tried, and no second code has repeated a film.", "lab_check": "Against hydroxyls' measured O 1s shifts in eight crystalline hydroxides and oxyhydroxides, r²SCAN's were 14% (0.16 eV) off on average, mostly too small, which passes our bar of 25%. LAK's and HSE06's were 12% off. In amorphous InGaZnO₄, ZnGa₂O₄ and ZnAl₂O₄, seven separations of O 1s from a metal's line, less the same in that metal's own oxide, were 92% (0.23 eV) off in r²SCAN, which misses that bar, though the sources themselves scatter by 0.1 to 0.3 eV. The shifts of metal–metal bonds in GaSe and InSe had the right sign and were 33% too small, but are too few for a test. No shift at a vacancy or a hydride was checked.", "series": "XPS shifts: added H atoms in amorphous InGaZnO₄ of low density (4.75 g/cm³)", "cell": {"name": "cell 4, site 78", "atoms_with_no_defect": "In24 Ga24 Zn24 O96", "side_Å": 13.71, "film's_density_g/cm³": 4.75}, "charge": "−1", "hydrogen_is": "H on metal", "atoms_within_4_Å_of_the_defect_or_described_below,_by_their_numbers_in_this_cell,_xyz_in_Å": "H 168: 0.00 0.00 0.00; Ga 29: -0.93 -1.22 -0.47; Zn 59: -0.07 1.73 -1.11; O 144: -0.40 -1.63 -2.22; O 86: -2.71 -0.77 -0.29; O 141: -0.82 -2.76 0.66; O 78: -1.42 0.98 -2.43; O 77: 1.24 1.03 -2.54; O 154: 1.14 2.80 0.10; O 147: -0.96 -0.61 2.89; Ga 33: -0.12 -0.09 -3.21; O 136: -1.35 3.10 -0.52; Zn 54: 1.73 2.27 1.91; O 84: 2.57 0.52 2.38; O 82: 0.31 1.77 3.24; In 16: 1.00 -0.19 3.60; In 8: -1.83 1.29 3.19; In 4: -1.95 -2.35 2.43; In 6: -3.35 0.33 -2.05", "about_this_form": ["This form came from a search for H on metal, which usually isn't the lowest at this charge: in r²SCAN a hydroxyl beside a metal–metal bond is often lower."], "atoms": [{"line": "O 1s of atom 86", "is": "the most changed O within 4 Å", "neighbours_(and_how_many_O_each_metal_has)": "Ga at 1.84 Å (3 O), In at 2.14 Å (5 O), In at 2.17 Å (5 O)", "from_the_defect_Å": 2.83, "in_the_perfect_film": "Ga at 1.82 Å (4 O), In at 2.19 Å (5 O), In at 2.22 Å (5 O)", "moved_from_there_Å": 0.14, "initial-state_shift_in_r²SCAN_eV": -0.75, "of_which_the_change_from_the_perfect_film_eV": -0.33, "shift_with_the_hole_eV": {"r²SCAN": -0.88, "LAK": -0.85, "HSE06": -0.91}}, {"line": "Ga 2p of atom 29", "is": "the nearest metal to an H on metal", "neighbours": "O at 1.84, 1.87 and 1.92 Å; H at 1.60 Å; nearest metal Ga at 3.07 Å", "from_the_defect_Å": 1.6, "in_the_perfect_film": "O at 1.82, 1.84, 1.87 and 1.88 Å; nearest metal Zn at 2.81 Å", "moved_from_there_Å": 1.11, "initial-state_shift_in_r²SCAN_eV": -0.12, "of_which_the_change_from_the_perfect_film_eV": -0.01, "shift_with_the_hole_eV": {"r²SCAN": -0.25, "LAK": -0.25, "HSE06": -0.3}}], "other_atoms_within_4_Å": {"columns": "the atom (and its neighbours), its distance from the defect in Å, its initial-state shift in r²SCAN, and the change in that from the perfect film, in eV", "rows": ["Zn 59 (4 O and 1 H, was 4 O) 2.05 -0.58 -0.02", "O 144 (Ga2Zn) 2.78 -0.40 -0.13", "O 141 (InGa2) 2.95 0.30 -0.24", "O 78 (InGaZn) 2.98 -1.15 -0.19", "O 77 (Ga2Zn) 3.01 -0.47 -0.12", "O 154 (GaZn3) 3.02 -0.60 -0.09", "O 147 (In3) 3.11 -0.39 -0.08", "Ga 33 (4 O) 3.22 -0.61 -0.04", "O 136 (Ga2Zn) 3.42 -0.85 -0.09", "Zn 54 (4 O) 3.43 -0.32 -0.08", "O 84 (InGaZn) 3.54 -0.19 -0.03", "O 82 (In2Zn2) 3.71 -0.17 -0.10", "In 16 (5 O) 3.74 -0.38 0.01", "In 8 (5 O) 3.89 -0.35 -0.02", "In 4 (4 O) 3.90 -0.07 -0.12", "In 6 (5 O) 3.94 -0.87 -0.15"]}, "initial-state_shifts_in_r²SCAN_of_the_cell's_96_O": {"mean_change_from_the_perfect_film_of_the_10_within_4_Å_eV": -0.14, "greatest_eV": {"here": 0.84, "at_the_same_sites_in_the_perfect_film": 0.94}, "number_over_+0.8_eV": {"here": 2, "at_the_same_sites_in_the_perfect_film": 2}}, "rough_addition_to_the_shifts_beside_the_defect_if_it_were_alone,_with_no_background_or_free_carriers,_as_a_point_charge_in_the_film's_calculated_static_permittivity_eV": -0.3, "mean_seconds_for_one_hole_on_16_vCPUs,_with_the_last_two_starting_from_r²SCAN's_orbitals": {"the start in PBEsol": 246, "r²SCAN": 408, "LAK": 570, "HSE06": 2114}, "run_times": ["r²SCAN ground state, with core levels and field gradients, in VASP, 2 runs (168 to 169 atoms): 566 to 963 s each on 16 vCPUs (Intel Xeon).", "single points with a core hole in r²SCAN, then LAK, then HSE06, in VASP, 2 runs (169 atoms): 2,667 to 4,014 s each on 16 vCPUs (AMD EPYC, Intel Xeon).", "LAK ground state, with core levels and field gradients, in VASP (169 atoms): 751 s on 16 vCPUs (Intel Xeon).", "HSE06 ground state, with core levels and field gradients, in VASP (169 atoms): 2,494 s on 16 vCPUs (AMD EPYC)."]}